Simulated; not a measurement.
{"formula": "CrF3", "space_group": "R-3c", "property": "quasiparticle band gap", "method": {"name": "G₀W₀ from r²SCAN, without phonons or spin–orbit coupling, but for the values that name the coupling", "program": "VASP 6.6.1", "known_error": "In our tests on 16 magnetic insulators of 3d metals, G₀W₀ from r²SCAN missed the measured gap, mostly an optical one, by 0.35 eV on average and by 1.1 at worst, and was usually too narrow."}, "notes": ["The d orbitals of Cr are filled as in the ground state, but neither r²SCAN nor G₀W₀ has a U.", "Excitations within a partly filled d shell can absorb light far below this gap.", "VASP gives the quasiparticle levels, in the ground state's magnetic order, and our own scripts extrapolate them in k-points and basis and interpolate them between k-points.", "Coordinates of k are in the reciprocal axes of the conventional cell.", "The remaining notes are on the crystal's structure and ground state.", "r²SCAN+U can choose the wrong magnetic order, or give one to a crystal that really has none."], "caution": "Some of these results are doubtful; see the notes after them.", "values": {"band_gap_eV": 5.9, "gap_type": "indirect, but nearly direct", "valence_top_at": "zone-boundary point k = (0, 0.5, 1)", "conduction_bottom_at": "near k = (0, 0.22, 0.44)", "least_direct_gap_eV": 5.92, "least_direct_gap_at": "zone-boundary point k = (0, 0.5, 1)", "numerical_error_eV": 0.08, "band_gap_with_spin_orbit_eV": 5.89, "band_gap_in_r²SCAN_eV": 3.03, "quasiparticle_weight_at_valence_top": 0.74, "quasiparticle_weight_at_conduction_bottom": 0.74}, "structure": {"cell": {"a": 4.916, "c": 13.296}, "sites": [["Cr", "6b", 0, 0, 0], ["F", "18e", 0.3685, 0, 0.25]], "relaxed_in": "r²SCAN+U (U = 1 eV on Cr)", "starting_structure": "a measured one from the Crystallography Open Database"}, "ground_state": {"method": "r²SCAN+U", "program": "our DFT code", "energy_above_hull_meV_per_atom": 0, "band_gap_eV": 3.56, "magnetic_order": "antiferromagnetic"}, "notes_on_the_results": {"notes": ["Other k-points, in another valley or along a flat band, lie so near an edge in energy that whether the gap is direct is too close to tell.", "By their charge within the atoms' spheres, at the nearest k-points that were calculated, the states at the top are 72% Cr d and 21% F p, and those at the bottom 86% Cr d. In these runs r²SCAN's own gap is 3.03 eV. The electrons' permittivity ε∞, in the RPA on r²SCAN's orbitals, is 2.7 on the finest mesh. The quasiparticles' weights Z are 0.74 at the top and 0.74 at the bottom.", "Convergence: meshes of 8 and 16 k-points, with the screening and the empty bands cut off at 100 eV, put the two edge states 6.27 eV apart. Extrapolating the mesh changes that by −0.01 eV, and extrapolating the basis by −0.36 eV. These steps are numerical, and only their sum is G₀W₀'s gap. The basis's effect was found on a coarse mesh, with cutoffs of up to 400 eV, and carried to these states by a fit on their orbitals. The gap's numerical error is about ±0.08 eV, mostly from the basis.", "With spin–orbit coupling and the spins along c, the gap is 5.89 eV. The shifts are those of like states in self-consistent r²SCAN+U, at the edges' k-points and others near them in energy. That run has a U of 4 eV, starts from the collinear filling of the d orbitals, and tries no other.", "The remaining notes are on the crystal's structure and ground state.", "In rougher runs, whose k-points may differ, another magnetic order lies only 2.6 meV per Cr above the one that is given, and has a gap in r²SCAN+U that is about 0.5 eV narrower."]}, "run_times": {"this_property": ["Our DFT code, r²SCAN+U single point with band energies (8 atoms, 432 k-points, bands at 2 k-points, spin-polarised): 16 s on 4 vCPUs (Intel Xeon)."]}}